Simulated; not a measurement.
{"formula": "RbNaUCl6", "space_group": "P-31c", "property": "refractive index and optical absorption", "method": {"name": "r²SCAN+U by independent particles, moved to HSE06's gap, without excitons, local fields, phonons or spin–orbit coupling", "program": "dft", "known_error": "We have no test on magnets, and in our tests on 54 other crystals with direct gaps over 1.2 eV, it missed the refractive index measured below the gap by 3% on average."}, "notes": ["In a magnet one shift for all transitions is crude, and those within an ion's own shell, which colour many such crystals, are missing. With uranium, spin–orbit coupling could lower the edge by anything from almost nothing to about 1.2 eV, and no value from this spectrum is corrected for that. If p, d or f levels of uranium form a band edge, spin–orbit coupling mixes them, which can brighten a weak or forbidden transition, though not one that parity forbids. r²SCAN+U misplaces the f levels of uranium, so the transitions from or to them are unreliable.", "Spin–orbit coupling, which is left out, splits a partly filled f shell, and may change the gap and this spectrum markedly.", "The onsets share the error of HSE06's gap. We have no test on such magnets, and in our tests on four magnetic dioxides of actinides HSE06 missed the measured gap by 0.3 eV on average.", "The remaining notes are on the crystal's structure and ground state.", "The ground state's moments on uranium are the spins alone, without the orbital moments that spin–orbit coupling brings. The real moments on uranium, and their order, may be quite different, or they may vanish.", "In our tests on UO₂, CeO₂ and CeF₃, the gap in r²SCAN+U was about 1 to 3 eV too narrow (against the measured gaps in Chen and Kaltsoyannis, J. Phys. Chem. C 126, 11426, 2022; Lukens et al., Chemical Science, 2023; and Itoh et al., Journal of Luminescence, 2009).", "With spin–orbit coupling a gap in r²SCAN+U is usually too narrow, so it needn't be nearer the real one than the gap without.", "r²SCAN+U can choose the wrong magnetic order, or give one to a crystal that really has none."], "caution": "The crystal's structure or ground state is in some doubt; see the notes after the results.", "structure": {"cell": {"a": 7.103, "c": 14.207}, "sites": [["Rb", "2b", 0, 0, 0], ["Na", "2c", "1/3", "2/3", 0.25], ["U", "2d", "2/3", "1/3", 0.25], ["Cl", "12i", 0.018, 0.3778, 0.6422]], "relaxed_in": "r²SCAN+U (U = 1 eV on uranium)", "starting_structure": "a calculated one from the Alexandria database"}, "values": {"refractive_index_at_long_wavelengths": 1.6, "electronic_permittivity": 2.57, "refractive_index_at_589_nm": 1.63, "refractive_index_at_589_nm_by_polarisation": {"across c": 1.63, "along c": 1.62}, "birefringence_at_long_wavelengths": 0.008, "birefringence_at_589_nm": 0.01, "abbe_number": 36, "onset_of_direct_absorption_at_1_per_μm_eV": 4.87, "onset_above_band_gap_eV": 1.54, "onset_of_direct_absorption_at_10_per_μm_eV": 4.93, "direct_absorption_at_589_nm_per_μm": 0, "efficiency_of_an_ideal_solar_cell_0.5_μm_thick_by_direct_absorption_percent": 0.2}, "ground_state": {"method": "r²SCAN+U", "program": "dft", "energy_above_hull_meV_per_atom": 0, "magnetic_order": "ferromagnetic", "kind_of_order_is_decided_in_this_method": false}, "notes_on_the_results": {"notes": ["Every transition is moved up by 1.40 eV, which makes the least direct gap 3.33 eV, as in HSE06. That is also its band gap.", "The transition across r²SCAN+U's least direct gap, at M, is forbidden or nearly so: its Kane energy 2|p|²/m is under 0.01 eV. The first transition at that point whose mean Kane energy is 1 eV or more lies 2.61 eV higher.", "Direct absorption that is under 1 per μm, but can still matter in a thick piece, begins at the least direct gap of 3.33 eV.", "The polarisations' onsets lie close together: their spread, from where one reaches 1 per μm to where all do, is 0.01 eV.", "Up to 10 eV, the mean ε₂, smoothed by 0.1 eV, has 6 peaks, of which the lowest in energy and the most prominent are 0.53 at 5.0 eV, 1.7 at 6.0 eV, 1.6 at 6.8 eV and 3.6 at 8.0 eV.", "The remaining notes are on the crystal's structure and ground state.", "The magnetic order is undecided, since the lowest states are too close to rank with confidence. The spins lie 7.1 Å or more apart and hardly couple, so they would be paramagnetic at all but the lowest temperatures."]}, "run_times": {"this_property": ["HSE06 single point with band energies (18 atoms, 12 k-points, bands at 3 k-points, spin-polarised): 3.1 min on 16 vCPUs (AMD EPYC).", "HSE06 single point with band energies (18 atoms, 12 k-points, bands at 3 k-points, spin-polarised): 2.6 min on 32 vCPUs (Intel Xeon).", "PBEsol+U single point, 2 runs (18 atoms, 4 k-points, spin-polarised): 16 to 18 s each on 4 vCPUs (Intel Xeon).", "PBEsol+U search for the lowest filling of the orbitals (18 atoms, 4 k-points, spin-polarised, light settings): 61 s on 4 vCPUs (Intel Xeon).", "r²SCAN+U single point with independent-particle optics, 2 runs (18 atoms, 75 k-points, spin-polarised): 47 s (1 k-point for the optics, 61 empty bands) and 5.8 min (130 empty bands, k·p interpolation between the k-points) on 16 vCPUs (Intel Xeon).", "Together these used 4.1 vCPU-hours."]}}